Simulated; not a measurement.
{"fragment": "SiHI2", "formula": "SiHI2", "covered_by": "CH3O*, 12 in the cell, or 7.8 a nm²", "face": "NbSi₂(10-12)", "about": "Part of a network of reactions for the thermal atomic layer deposition of NbSi2 on itself. The slab was cut from the crystal at rev-vdW-DF2's lattice (a = 4.810, c = 6.607 Å), and is 7.6 Å thick, with its lowest 52% of atoms held and Si outermost. In rev-vdW-DF2 it had the lowest surface energy, by only 1 to 3%, of 24 endings of 6 low-index faces that aren't polar, each in its smallest cell, at chemical potentials midway between those of the film's equilibria with its two neighbouring solids. In rev-vdW-DF2's tests of this slab with Cl, CO and an adatom, a finer k-mesh than the energies' moved an energy of adsorption by up to 0.006 eV (0.5%), a wider cell (where the site was the same) by 0.01 eV (1.0%), and more held layers by 0.03 eV (2.5%), where the percentages are of those energies' mean size.", "method": "Plane-wave PAW DFT in our DFT code. rev-vdW-DF2 made the structures and vibrations, from starts that learned potentials proposed, and r²SCAN+rVV10, optB88-vdW and RPBE are single points on those structures. optB88-vdW is close kin to rev-vdW-DF2, so their agreement shows little. RPBE has no dispersion, so it binds large fragments too weakly, to the slab and to each other. A star marks what is adsorbed. Energies are electronic, with no zero-point energy unless they say so. PET-MAD ran with D3 dispersion. The slab is Nb27Si60, with its lowest 45 atoms held, in a cell of 1.53 nm² by 27.5 Å, with a dipole correction. Its k-mesh is 2×2 shifted for structures and 3×3 shifted for energies, which are extrapolated from a Gaussian smearing of 0.2 eV. Each energy had a search for lower electronic states. rev-vdW-DF2's also tested for a magnet, and the other methods have spin only where it found one. In a bond or a structure the slab's atoms are marked (s) and the layer's (l), and z is from the slab's highest atom under the layer alone. Atoms count as bonded within 1.22 times the sum of their covalent radii plus 0.1 Å, and hollows of different stacking aren't told apart. Wavenumbers are with the slab held still, so by the reduced mass the stretch of a bond to one of its atoms is too low, by up to about half where that atom is much the lighter. The layer is held still too, so the stretch of a heavy atom's bond to one of its light atoms can be several times too low. The layer's copies are spectators, and whatever the equation names is added to them. Every structure has that same count, which stay whole on the slab but are arranged anew, and its energy is taken against the layer alone, as its own search arranged it, which needn't be the lowest way. What is added can squeeze the spectators into the rest of a small cell, which can cost more than on a wide face at this coverage. Only a metal atom that is added, bare or in a complex, may bond to spectators, and not if one of its ligands is their like. Any other bond to one counts as another species, and so as another step. Whether such a layer would form, or last at a process's temperature, isn't tested here.", "the_layer_alone_in_rev-vdW-DF2": {"copies_by_their_bonds": {"O to 1 Nb and 1 Si": 9, "O to 1 Si": 3}, "it_rebuilds_the_face": "It moves atoms of the slab by up to about 1.1 Å."}, "known_errors": ["Against 9 binding energies of H, O and small molecules on Ru, Rh and Ir, derived from measurements, the mean absolute error was 0.33 eV (29% of the mean size) in rev-vdW-DF2, 0.49 (43%) in r²SCAN+rVV10, 0.33 (29%) in optB88-vdW and 0.29 (25%) in RPBE. In rev-vdW-DF2, all of them were too strong. RPBE's error is mostly that of NH₃ and two alkanes, which it binds too weakly or not at all. In rev-vdW-DF2, 7 differences between them of over 0.2 eV (0.61 on average) were 25% off, and 100% had the right sign. So rev-vdW-DF2 missed our pass mark (0.2 eV and 25%, with differences under 50% off and 85% right in sign). Trends between faces are barely tested. No measured case had a halogen, a precursor or a large ligand, or was on Mo or a compound.", "That check is of clean faces. Among spectators only two values were checked, water's binding among O on Ru and CO's barrier to burning among O on Rh (with 0.44 of a layer, against the measured 0.5), and the mean absolute error was 0.18 eV (20% of the mean size) in rev-vdW-DF2, 0.33 (37%) in r²SCAN+rVV10, 0.18 (21%) in optB88-vdW and 0.27 (30%) in RPBE. These are too few for a pass.", "A lower arrangement may exist. A fragment that is no step's reactant has seldom had such a start.", "Of 161 random states and tops on covered faces, a search twice as long from another seed found one lower by over 0.1 eV for 29 (18%), by 1.12 eV at most, and only a higher one for 25. It found one for 1 of the 2 that had none.", "In 14 random cases with no spin in the narrower cells, VASP's r²SCAN+rVV10 gave the saddles' heights over their two ends within 0.008 eV of this program's on average (1.0% of their mean size), and 0.04 eV at worst."], "search": "The learned potential PET-MAD relaxed 118 starts, and then 64 changes to the lowest. One more had DFT's state on the clean face, held while the spectators settled. Some were set aside, as it broke up (23 starts); one of the slab's atoms left its site (11 starts); it bonded to a spectator (7 starts); a spectator rose out of contact with the slab (5 starts). Another learned potential relaxed the lowest again. DFT relaxed 6 of the proposed structures.", "reaction": "2 HI(g) + SiH4(g) → SiHI2* + 2.5 H2(g)", "its_energy_eV": {"covered": {"rev-vdW-DF2": -1.17, "r²SCAN+rVV10": -1.09, "optB88-vdW": -1.43, "RPBE": -0.49, "range": "0.94 eV, 90% of their mean size (0.34 eV without RPBE)", "signs": "agree"}, "clean": {"rev-vdW-DF2": -2.64, "r²SCAN+rVV10": -2.62, "optB88-vdW": -2.62, "RPBE": -1.5}}, "rise_from_the_clean_face_eV": {"rev-vdW-DF2": 1.47, "r²SCAN+rVV10": 1.53, "optB88-vdW": 1.19, "RPBE": 1.01, "range": "0.52 eV, 40% of their mean size (0.34 eV without RPBE)", "signs": "agree"}, "in_rev-vdW-DF2": {"bonded": "it lies clear of the slab", "bonded_on_the_clean_face": "Si to 1 Nb; I to 1 Nb and 1 Si", "bonds_to_the_slab_Å": "none, and the nearest contact is 5.68 Å", "own_bonds_Å": {"I1–Si2": 2.64, "Si2–H3": 1.52, "Si2–I4": 2.62}, "bader_charge_e": -0.68, "bader_charges_e": {"I1": -0.53, "Si2": 1.03, "H3": -0.65, "I4": -0.53}, "work_function_eV": {"the_layer_alone": 2.75, "with_it": 4.9}, "wavenumbers_cm-1": "11 21 23 35 36 65 69 236 256 573 635 1978", "to_the_nearest_spectators_Å": ["I1–H(l) 3.14", "I4–H(l) 3.18", "I1–H(l) 3.19"], "structure_Å": "I1 0.00 0.00 4.63; Si2 -2.19 -1.41 5.05; H3 -1.99 -1.42 6.56; I4 -1.32 -3.86 4.75; H(l) 0.87 1.10 1.81; H(l) 0.13 -2.75 2.16; H(l) -1.66 -0.78 2.03"}, "notes": ["SiHI2* is bound differently on the clean face (Si to 1 Nb; I to 1 Nb and 1 Si), so the two faces' values are of unlike states."], "doubts": ["Some of these results are doubtful; see the notes after them."], "notes_on_the_results": {"doubts": ["SiHI2*, with the layer, moves an atom of the slab by about 1.08 Å, so it doesn't simply lie on the face as that was cut.", "SiHI2* has no bond to the surface, but a Bader charge of -0.68 e in rev-vdW-DF2. The energy of such a transfer of charge depends on the cell's area, and these functionals tend to overstate it.", "In rev-vdW-DF2 2 of 5 starts of SiHI2* on the clean face didn't stay as they were. The lowest of those became SiHI* + I*, 0.64 eV below the given state, which may be short-lived."]}, "run_times": ["a search for a fragment's layers with the learned potential PET-MAD (197 atoms): 9,747 s on 16 vCPUs (AMD EPYC).", "anneals by molecular dynamics, and relaxations with a learned potential, and not DFT (147 atoms): 68 s on one shared H100.", "relaxations with a learned potential, and not DFT, 2 runs (147 to 151 atoms): 2 s each on one shared H100.", "rev-vdW-DF2 relaxation of a slab in our DFT code, 10 runs (147 to 151 atoms): 166 to 986 s each on 16 vCPUs (AMD EPYC, Intel Xeon).", "rev-vdW-DF2 single point on a slab in our DFT code, with a search for lower electronic states, 4 runs (147 to 151 atoms): 52 to 695 s each on 16 vCPUs (AMD EPYC, Intel Xeon).", "a search for a fragment's poses with the learned potential PET-MAD (91 atoms): 613 s on 16 vCPUs (AMD EPYC).", "a search for a fragment's poses among spectators with the learned potential PET-MAD (151 atoms): 1,398 s on 16 vCPUs (Intel Xeon).", "a search for spectators' places around a held fragment with the learned potential PET-MAD (151 atoms): 511 s on 16 vCPUs (AMD EPYC).", "r²SCAN+rVV10 single point on a slab in our DFT code, with a search for lower electronic states, 2 runs (147 to 151 atoms): 303 to 344 s each on 16 vCPUs (Intel Xeon).", "optB88-vdW single point on a slab in our DFT code, with a search for lower electronic states, 2 runs (147 to 151 atoms): 63 to 165 s each on 16 vCPUs (AMD EPYC, Intel Xeon).", "RPBE single point on a slab in our DFT code, with a search for lower electronic states, 2 runs (147 to 151 atoms): 59 to 126 s each on 16 vCPUs (AMD EPYC, Intel Xeon).", "rev-vdW-DF2 force constants of an adsorbate by finite differences in our DFT code (151 atoms): 566 s on 16 vCPUs (Intel Xeon)."]}